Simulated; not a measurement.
{"material": "amorphous La₆₁Al₂₉Ba₁₀ oxynitride with 31% N", "nominal_atomic_percent": {"Al": 12.86, "Ba": 4.43, "La": 27.05, "N": 17.26, "O": 38.41}, "how_its_cells_were_made": "The learned potential PET-MAD-S 1.6 cooled 6 melts of about 98 atoms (starting temperature 3700 to 4100 K) at 82 to 90 K/ps, with its pressure corrected to DFT's, to 45% of their starting temperature, and then to 300 K in a few ps. VASP, in r²SCAN+rVV10 without spin, then relaxed each glass's atoms and volume at 0 K. Springs kept the hot anions from pairing. So fast a quench leaves more disorder than a real glass has, and the composition may really crystallise or unmix.", "cell": "Number 5 of 6. One cell's values scatter about the glass's.", "atoms_in_the_cell": {"Al": 12, "Ba": 5, "La": 27, "N": 17, "O": 38}, "structure": {"method": "A learned potential's quench, last relaxed in r²SCAN+rVV10 by our DFT code.", "cubic_cell_side_angstrom": 11.848, "positions_angstrom": {"Al": [[3.64, 7.27, 5.33], [8.49, 3.06, 2.83], [0.8, 5.26, 10.81], [0.45, 6.05, 5.26], [2.17, 9.09, 4.29], [1.35, 0.5, 4.55], [7.94, 1.33, 5.91], [11.0, 4.97, 8.2], [10.08, 1.71, 8.32], [7.39, 4.26, 0.93], [6.01, 9.77, 10.13], [5.83, 4.91, 10.42]], "Ba": [[9.0, 7.19, 6.08], [10.95, 9.26, 3.75], [3.54, 3.53, 11.75], [8.24, 10.5, 7.98], [7.94, 9.31, 1.03]], "La": [[0.27, 8.38, 0.3], [2.8, 3.39, 4.95], [7.13, 1.31, 11.04], [5.15, 1.73, 7.8], [3.45, 10.0, 7.13], [0.05, 7.98, 8.38], [2.74, 5.45, 8.19], [6.52, 4.13, 5.09], [2.05, 6.13, 2.64], [10.66, 11.39, 10.8], [6.55, 10.04, 4.57], [1.56, 2.05, 8.27], [10.26, 3.14, 11.54], [3.61, 11.44, 10.52], [9.01, 7.01, 10.52], [11.7, 11.18, 6.87], [6.09, 7.31, 8.12], [7.99, 4.01, 8.49], [10.28, 5.62, 2.28], [9.62, 0.41, 2.28], [1.37, 11.45, 1.56], [3.54, 7.78, 10.86], [10.86, 2.82, 5.14], [4.83, 1.53, 2.6], [4.21, 9.49, 2.05], [5.51, 6.18, 2.42], [0.81, 2.96, 2.13]], "N": [[9.02, 1.98, 9.79], [1.41, 6.93, 10.24], [0.44, 5.66, 7.11], [3.24, 0.43, 8.34], [8.38, 2.23, 4.4], [10.31, 3.16, 2.47], [11.49, 0.65, 8.79], [4.0, 9.03, 4.72], [7.64, 2.45, 1.29], [7.43, 8.68, 9.86], [0.51, 5.08, 0.82], [5.91, 3.16, 9.7], [0.71, 4.51, 4.13], [1.66, 9.21, 2.53], [0.98, 1.69, 5.89], [5.83, 4.97, 0.41], [1.78, 7.33, 4.89]], "O": [[4.95, 2.55, 4.68], [8.86, 4.98, 0.21], [7.18, 5.78, 9.7], [8.66, 10.41, 3.37], [10.81, 6.7, 4.38], [10.02, 7.6, 1.09], [3.48, 0.96, 0.58], [5.21, 9.76, 11.72], [3.14, 3.99, 2.43], [4.33, 5.8, 4.56], [1.83, 4.01, 9.96], [9.71, 6.22, 8.32], [6.24, 8.32, 2.66], [2.09, 10.0, 11.54], [9.48, 0.95, 6.78], [1.58, 10.65, 5.11], [6.81, 0.0, 6.16], [5.42, 11.31, 2.88], [8.7, 11.64, 0.16], [2.49, 1.17, 3.38], [1.4, 9.69, 7.88], [10.41, 9.28, 6.84], [3.4, 3.41, 7.26], [10.77, 8.95, 10.26], [7.02, 8.79, 6.53], [7.09, 5.53, 6.75], [11.69, 0.41, 3.56], [3.73, 7.19, 1.3], [7.69, 4.75, 2.8], [6.06, 11.5, 9.65], [11.14, 10.46, 1.14], [4.48, 5.92, 9.78], [3.87, 7.28, 7.1], [4.57, 9.22, 9.16], [7.14, 2.66, 6.82], [11.12, 4.77, 9.98], [10.39, 3.39, 7.61], [11.67, 1.28, 0.46]]}}, "density": {"method": "The volume that VASP's r²SCAN+rVV10 gave after the learned potential's quench.", "known_error": "It was 4% from the measured density (root mean square) in 45 oxide glasses and dense films.", "g_per_cm3": 5.6}, "thermal_conductivity": {"method": "Calculated by the harmonic theory of Allen and Feldman, in r²SCAN+rVV10 without spin, by our plane-wave PAW DFT code. That relaxed the cell's atoms again at its volume, to 0.003 eV/Å, and found its force constants by perturbation theory, at 500 eV and Γ. They were interpolated to 4×4×4 wavevectors, with the long-ranged forces of the Born charges. A mode's diffusivity sums its couplings to the others by the heat flux, and we gave that sum's delta function a Gaussian's standard deviation of 0.89 meV, which is four spacings of the lower half of the modes. The modes have Bose–Einstein statistics, and the structure is frozen at every temperature. Anharmonicity, the long free paths of sound waves, any electrons' heat and a film's interfaces are left out.", "known_error": "It usually reads low, and it failed its check on films. For about 55 bulk oxide glasses at room temperature, it gave a median 0.8 of the measured value, and 0.65 to 1.1 for eight in ten. About a quarter of those were measured as diffusivities, which we multiplied by our own heat capacities. For 19 oxide and nitride films the median was 0.8 too, but that range was 0.5 to 1.6, and it predicted the changes between one laboratory's films no better than assuming none. In–Zn and In–Ga–Zn oxides read 0.45 to 0.75, and no oxide of Hf or Zr could be checked. Other temperatures are nearly unchecked, and the cold values can be much lower still, as Si₃N₄'s was at 100 K.", "cautions": ["Some of these results are doubtful; see the notes after them."], "at_300_k_w_per_m_k": 0.688, "along_x_y_and_z_at_300_k_w_per_m_k": [0.655, 0.709, 0.701], "by_temperature_w_per_m_k": {"100 K": 0.385, "150 K": 0.51, "200 K": 0.594, "250 K": 0.65, "300 K": 0.688, "400 K": 0.734, "500 K": 0.759, "600 K": 0.773}, "notes_on_the_results": {"cautions": ["In this cell, some interpolated modes away from Γ are imaginary, and are left out."]}}, "dielectric_response": {"method": "Perturbation theory in r²SCAN+rVV10 by our DFT code, on a shifted 2×2×2 mesh, with the ions' part from the harmonic modes at Γ. One soft mode can dominate that part in a cell.", "known_error": "These weren't themselves checked against measurements. In 356 oxide cells both constants were a median 2% above those of a method in VASP, whose static constant erred by about 25% against measured oxides. That one was 1.6 to 1.8 times too high for five of nine films with much La or Zr, and only 0.4 to 0.6 of the four highest measured constants, those of Nb₂O₅, SrTa₂O₆, LaLuO₃ and a bismuth borate.", "electronic_dielectric_constant": 4.64, "static_dielectric_constant": 24.9, "mean_born_charges_e": {"Al": 2.43, "Ba": 2.75, "La": 3.95, "N": -2.98, "O": -2.6}}, "run_times": ["r²SCAN+rVV10 relaxation, perturbation theory with a field and Allen–Feldman sums in our DFT code (99 atoms): 619 s on 16 vCPUs (AMD EPYC)."]}